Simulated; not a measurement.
{"material": "amorphous Ga₀.₇La₀.₃O₁.₅ on monolayer WS₂", "family": "amorphous insulators on monolayer channels", "design": {"channel": "WS2", "host": "Ga", "guest": "La", "share": 0.3, "nitrogen": 0}, "what": "one periodic stack of amorphous Ga₀.₇La₀.₃O₁.₅ and monolayer WS₂, with two interfaces", "formula": "Ga35La15W12H8O79S24", "method": "A stack is periodic, with one perfect trigonal prismatic sheet of 12 formula units between the two faces of a film of the insulator. The film was melted and quenched alone by the learned potential PET-MAD, with every mass set to 25 u, and four hydrogens on each face, which extra anions balance (two H₂O in an oxide). Restraints kept it within 21 Å, the anions apart, and each hydrogen on an anion near its face. That potential, with D3's dispersion, laid the sheet on the film and set the stack's height. Then r²SCAN+rVV10 relaxed its atoms for up to about eight steps at Γ, and r²SCAN at one other k-point lined up the sheet and the film's middle by the potentials at their atoms. The insulator's edges are medians over 6 cells of the glass alone, which PET-MAD quenched and r²SCAN relaxed. They are from PBE0 with 1/ε∞ of exact exchange, in one snapshot of PET-MAD's zero-point and 300 K vibrations. The sheet is cut from the 2H crystal, as r²SCAN+rVV10 relaxes that. Its edges are the free sheet's in HSE06, each moved as spin–orbit coupling moves r²SCAN's. The code is our DFT code, but for the crystal, the spin–orbit shifts and the glass's ε∞, which are VASP's.", "check_against_measurements": {"summary": "This method failed its check, against 20 barriers for holes by photoemission on MoS₂ and WS₂ of one or more layers. A change of insulator was 1.31 eV off (root mean square), where 0.5 was allowed and predicting no change gives 1.28. The values were 1.0 eV off, and the worst, one each of TiO₂ and ZnO, 2.5 eV. Three changes of channel on silica were 0.95 eV off, against 0.57. Six conduction edges by internal photoemission were from 0.4 eV too low to 1.4 eV too high. These figures are from before hydrogen was tethered to the anions in the melt. The channel's gap, which the barrier for electrons subtracts, is unchecked, as are the density, the permittivity and the bonds.", "properties": {}}, "caveats": ["The barriers rest on the dipoles of the film's faces, which the potential and the assumed amount of hydrogen set, and the standard errors leave that out. The potential feels no long-range field, and nothing keeps a film unpolarised. So a stack's barriers are for the film's middle, between faces whose own can differ by 2 eV. An insulator that is grown on a sheet may meet it quite differently, and its screening of the sheet's gap isn't included.", "A stack has a gap if r²SCAN gives it over 0.3 eV at its one k-point. The others are averaged in, and the mean is unsound if they are the majority.", "By our own rule, a cell is partly crystallised if its cations' strongest Bragg peak is over half a perfect crystal's. Glassy ones have 0.15 to 0.4 of it, and some lie between.", "The hybrid's gaps of these glasses can miss those of real films by about 2 eV either way. Silica's is 9.9 eV against a measured 8.9 (Afanas'ev and Stesmans, 2000).", "The quick quench leaves defects in some films, such as molecules of water, or silicon with under four anions."], "this_stack": {"electron_barrier_ev": 1.102, "hole_barrier_ev": 1.874, "r2scan_gap_at_one_k_point_ev": 2.127}, "mean_of_all_stacks": {"electron_barrier_ev": 1.283, "hole_barrier_ev": 1.693, "percent_with_a_gap": 100.0}, "partly_crystallised": false, "strongest_bragg_peak_of_the_cations": 0.193, "closest_pair_across_without_hydrogen": {"atoms": "S–Ga", "angstrom": 2.66}, "hydrogens_on_no_anion": 0, "quench_ps": 15.0, "structure_from_learned_potential": {"lattice_angstrom": [[10.97, 0.0, 0.0], [-5.485, 9.5, 0.0], [0.0, 0.0, 26.085]], "sites_fractional": [["W", 0.1406, 0.6387, 0.0532], ["S", 0.8071, 0.3056, 0.9914], ["S", 0.8072, 0.3067, 0.1112], ["W", 0.3086, 0.9739, 0.0535], ["S", 0.9773, 0.6391, 0.9922], ["S", 0.9715, 0.638, 0.1116], ["W", 0.1397, 0.1395, 0.0518], ["S", 0.8075, 0.8061, 0.9919], ["S", 0.8072, 0.8054, 0.1114], ["W", 0.3063, 0.4719, 0.053], ["S", 0.9737, 0.1392, 0.9917], ["S", 0.9737, 0.1403, 0.1114], ["W", 0.4755, 0.8074, 0.055], ["S", 0.1428, 0.4751, 0.9926], ["S", 0.1395, 0.4717, 0.1128], ["W", 0.4733, 0.3058, 0.0518], ["S", 0.1421, 0.9721, 0.9925], ["S", 0.1379, 0.9713, 0.1116], ["W", 0.6415, 0.6394, 0.0521], ["S", 0.3065, 0.307, 0.9921], ["S", 0.3061, 0.3043, 0.1118], ["W", 0.8075, 0.9727, 0.052], ["S", 0.4733, 0.6411, 0.9947], ["S", 0.4747, 0.6379, 0.1133], ["W", 0.6404, 0.1397, 0.0522], ["S", 0.31, 0.8075, 0.9957], ["S", 0.3065, 0.8064, 0.1139], ["W", 0.8071, 0.4725, 0.0511], ["S", 0.4729, 0.1384, 0.9925], ["S", 0.4748, 0.1414, 0.1126], ["W", 0.973, 0.8043, 0.0516], ["S", 0.6398, 0.4728, 0.9912], ["S", 0.6406, 0.472, 0.1115], ["W", 0.974, 0.3065, 0.0516], ["S", 0.6384, 0.9708, 0.9929], ["S", 0.6439, 0.9756, 0.1131], ["La", 0.4189, 0.9816, 0.3769], ["La", 0.0317, 0.587, 0.847], ["Ga", 0.2239, 0.3517, 0.2626], ["Ga", 0.293, 0.2571, 0.4655], ["O", 0.5348, 0.0893, 0.6926], ["O", 0.6829, 0.1482, 0.8671], ["O", 0.8922, 0.9714, 0.3143], ["Ga", 0.8059, 0.3999, 0.7613], ["O", 0.4145, 0.538, 0.8811], ["La", 0.0299, 0.3761, 0.4785], ["O", 0.8684, 0.3963, 0.5686], ["Ga", 0.9714, 0.0251, 0.4362], ["Ga", 0.3468, 0.2994, 0.5862], ["O", 0.6518, 0.6938, 0.7861], ["Ga", 0.3876, 0.3261, 0.3577], ["O", 0.5099, 0.885, 0.4412], ["La", 0.5531, 0.6596, 0.4106], ["O", 0.1421, 0.1117, 0.824], ["Ga", 0.8488, 0.1979, 0.8343], ["O", 0.5384, 0.3809, 0.5847], ["O", 0.3611, 0.8457, 0.2985], ["La", 0.9867, 0.7393, 0.4623], ["O", 0.3159, 0.6361, 0.3791], ["O", 0.9572, 0.9513, 0.5006], ["O", 0.0977, 0.4977, 0.6437], ["O", 0.5749, 0.8839, 0.6211], ["O", 0.775, 0.2182, 0.4556], ["O", 0.7119, 0.979, 0.5239], ["O", 0.3922, 0.7707, 0.7099], ["Ga", 0.9007, 0.8084, 0.3351], ["Ga", 0.5491, 0.931, 0.6864], ["O", 0.3656, 0.354, 0.2275], ["O", 0.8344, 0.2213, 0.6563], ["O", 0.2876, 0.3878, 0.7391], ["O", 0.4529, 0.3318, 0.8211], ["O", 0.2904, 0.3495, 0.5248], ["O", 0.0464, 0.2648, 0.239], ["Ga", 0.9162, 0.5831, 0.5689], ["O", 0.8796, 0.3925, 0.2268], ["Ga", 0.5682, 0.9712, 0.565], ["O", 0.7878, 0.3845, 0.3157], ["O", 0.0781, 0.6269, 0.3153], ["La", 0.6334, 0.551, 0.8607], ["O", 0.4089, 0.5775, 0.59], ["O", 0.9953, 0.3756, 0.3836], ["O", 0.6735, 0.1108, 0.362], ["Ga", 0.1405, 0.5181, 0.3486], ["O", 0.8096, 0.2341, 0.7662], ["La", 0.3549, 0.557, 0.6738], ["O", 0.2313, 0.2922, 0.6378], ["O", 0.5981, 0.6214, 0.6675], ["Ga", 0.9699, 0.3327, 0.6095], ["O", 0.7883, 0.6856, 0.3894], ["La", 0.2519, 0.3869, 0.8269], ["Ga", 0.0611, 0.8919, 0.2174], ["O", 0.5848, 0.8045, 0.3325], ["O", 0.8819, 0.6044, 0.6382], ["O", 0.0437, 0.7131, 0.2256], ["La", 0.6582, 0.6806, 0.5834], ["O", 0.1142, 0.2057, 0.442], ["Ga", 0.3307, 0.7833, 0.4758], ["O", 0.9329, 0.5141, 0.4693], ["O", 0.2074, 0.2502, 0.3251], ["O", 0.5506, 0.6451, 0.4965], ["O", 0.0371, 0.9391, 0.3914], ["O", 0.1936, 0.7049, 0.9013], ["O", 0.702, 0.9499, 0.7259], ["O", 0.2581, 0.5257, 0.2892], ["Ga", 0.3735, 0.5463, 0.523], ["La", 0.7582, 0.6449, 0.7226], ["Ga", 0.7353, 0.9896, 0.3361], ["O", 0.4017, 0.4028, 0.4217], ["O", 0.5109, 0.8828, 0.8131], ["La", 0.4079, 0.7411, 0.8907], ["O", 0.9666, 0.5611, 0.7409], ["Ga", 0.7957, 0.3011, 0.384], ["Ga", 0.7109, 0.5061, 0.3488], ["O", 0.7924, 0.9734, 0.4116], ["Ga", 0.9857, 0.0171, 0.7824], ["O", 0.2557, 0.6154, 0.8092], ["O", 0.142, 0.8018, 0.6773], ["O", 0.7699, 0.454, 0.8221], ["O", 0.6642, 0.8052, 0.8777], ["Ga", 0.394, 0.0726, 0.5326], ["O", 0.2854, 0.1035, 0.5774], ["O", 0.9791, 0.8632, 0.7532], ["Ga", 0.6652, 0.8638, 0.8017], ["O", 0.7666, 0.0866, 0.2694], ["Ga", 0.2009, 0.2248, 0.7035], ["O", 0.8246, 0.6376, 0.2963], ["Ga", 0.3996, 0.7028, 0.3139], ["O", 0.5798, 0.147, 0.558], ["Ga", 0.9273, 0.0789, 0.2503], ["Ga", 0.8411, 0.1336, 0.7147], ["O", 0.2561, 0.596, 0.491], ["Ga", 0.9228, 0.5522, 0.2703], ["O", 0.2587, 0.0971, 0.7159], ["Ga", 0.6928, 0.0249, 0.4558], ["Ga", 0.3463, 0.7837, 0.7759], ["O", 0.3859, 0.8971, 0.5347], ["O", 0.0918, 0.9017, 0.2996], ["O", 0.8799, 0.9115, 0.603], ["La", 0.6798, 0.3684, 0.4947], ["O", 0.4036, 0.1734, 0.4755], ["O", 0.0148, 0.348, 0.8506], ["O", 0.2568, 0.9598, 0.2209], ["O", 0.0116, 0.1376, 0.7268], ["O", 0.071, 0.7501, 0.5502], ["O", 0.9517, 0.9637, 0.2072], ["O", 0.2306, 0.8376, 0.4361], ["O", 0.6873, 0.3839, 0.4035], ["La", 0.6443, 0.2833, 0.6397], ["O", 0.6569, 0.3802, 0.7216], ["O", 0.8851, 0.6852, 0.8806], ["La", 0.4731, 0.1773, 0.7778], ["O", 0.5489, 0.1627, 0.2538], ["Ga", 0.893, 0.0294, 0.5513], ["O", 0.3419, 0.1377, 0.3623], ["Ga", 0.0337, 0.6062, 0.6752], ["Ga", 0.1869, 0.7984, 0.2758], ["O", 0.2733, 0.9029, 0.7848], ["O", 0.5361, 0.4771, 0.3299], ["Ga", 0.1609, 0.9071, 0.735], ["La", 0.0868, 0.9082, 0.6092], ["O", 0.8439, 0.0246, 0.8175], ["O", 0.7837, 0.598, 0.529], ["O", 0.9847, 0.2233, 0.558], ["Ga", 0.1557, 0.0645, 0.341], ["Ga", 0.7344, 0.2379, 0.2674], ["H", 0.4505, 0.3981, 0.2478], ["H", 0.9563, 0.3708, 0.2228], ["H", 0.5157, 0.07, 0.2397], ["H", 0.319, 0.0576, 0.2302], ["H", 0.7013, 0.209, 0.8962], ["H", 0.1449, 0.0523, 0.8506], ["H", 0.7484, 0.8795, 0.8929], ["H", 0.9217, 0.7534, 0.9078]]}, "structure_after_r2scan": {"lattice_angstrom": [[10.97, 0.0, 0.0], [-5.485, 9.5, 0.0], [0.0, 0.0, 26.085]], "sites_fractional": [["W", 0.1022, 0.6061, 0.0596], ["S", 0.7675, 0.2728, 0.9984], ["S", 0.7682, 0.2725, 0.1189], ["W", 0.27, 0.9395, 0.0599], ["S", 0.9361, 0.6049, 0.9988], ["S", 0.9334, 0.604, 0.1192], ["W", 0.1005, 0.1063, 0.0591], ["S", 0.7679, 0.7716, 0.9991], ["S", 0.7689, 0.7725, 0.1198], ["W", 0.267, 0.4382, 0.06], ["S", 0.9343, 0.1056, 0.9984], ["S", 0.9345, 0.1082, 0.1187], ["W", 0.4349, 0.7729, 0.0612], ["S", 0.1028, 0.4407, 0.9988], ["S", 0.1004, 0.4387, 0.1196], ["W", 0.4339, 0.2725, 0.0592], ["S", 0.102, 0.9386, 0.9993], ["S", 0.1008, 0.9375, 0.1181], ["W", 0.6022, 0.6061, 0.06], ["S", 0.2673, 0.2729, 0.999], ["S", 0.2667, 0.2708, 0.1196], ["W", 0.7691, 0.9391, 0.0594], ["S", 0.4346, 0.606, 0.0011], ["S", 0.4346, 0.6046, 0.1206], ["W", 0.6015, 0.1069, 0.0591], ["S", 0.27, 0.7739, 0.0005], ["S", 0.2676, 0.7725, 0.1208], ["W", 0.7681, 0.4389, 0.0589], ["S", 0.4345, 0.1059, 0.9989], ["S", 0.436, 0.1074, 0.1195], ["W", 0.9335, 0.7702, 0.0589], ["S", 0.6011, 0.44, 0.9989], ["S", 0.6014, 0.4382, 0.1196], ["W", 0.9346, 0.2732, 0.0584], ["S", 0.6013, 0.9388, 0.0001], ["S", 0.6035, 0.9414, 0.1201], ["La", 0.429, 0.0151, 0.3846], ["La", 0.0441, 0.5783, 0.8421], ["Ga", 0.2328, 0.3778, 0.2603], ["Ga", 0.305, 0.2672, 0.4615], ["O", 0.5414, 0.097, 0.6848], ["O", 0.7169, 0.1416, 0.8769], ["O", 0.9031, 0.989, 0.3142], ["Ga", 0.7941, 0.3894, 0.766], ["O", 0.4346, 0.5612, 0.8785], ["La", 0.0369, 0.3866, 0.4781], ["O", 0.9024, 0.4094, 0.5619], ["Ga", 0.9794, 0.0359, 0.4339], ["Ga", 0.3551, 0.3148, 0.583], ["O", 0.6639, 0.6915, 0.7848], ["Ga", 0.3941, 0.3449, 0.3539], ["O", 0.5191, 0.8964, 0.4411], ["La", 0.5621, 0.6741, 0.4101], ["O", 0.1714, 0.1234, 0.8116], ["Ga", 0.8652, 0.1967, 0.8335], ["O", 0.5459, 0.3887, 0.5832], ["O", 0.3693, 0.8695, 0.3063], ["La", 0.9982, 0.7527, 0.4632], ["O", 0.3238, 0.6413, 0.3803], ["O", 0.9634, 0.9559, 0.4968], ["O", 0.1054, 0.4882, 0.6486], ["O", 0.5935, 0.8936, 0.618], ["O", 0.7815, 0.2281, 0.454], ["O", 0.7261, 0.9887, 0.5227], ["O", 0.4053, 0.7766, 0.7055], ["Ga", 0.9078, 0.8215, 0.3351], ["Ga", 0.5581, 0.9388, 0.6826], ["O", 0.3824, 0.3979, 0.2247], ["O", 0.8405, 0.2236, 0.6527], ["O", 0.3257, 0.3567, 0.7352], ["O", 0.4633, 0.3471, 0.8268], ["O", 0.3016, 0.3596, 0.5203], ["O", 0.057, 0.2785, 0.2347], ["Ga", 0.9294, 0.5889, 0.5701], ["O", 0.9022, 0.4122, 0.2267], ["Ga", 0.5852, 0.9869, 0.5638], ["O", 0.7967, 0.3995, 0.3132], ["O", 0.0856, 0.6456, 0.3191], ["La", 0.6518, 0.558, 0.8613], ["O", 0.4106, 0.5695, 0.5906], ["O", 0.0009, 0.3831, 0.381], ["O", 0.6789, 0.1243, 0.36], ["Ga", 0.1478, 0.5317, 0.3492], ["O", 0.8205, 0.2364, 0.7667], ["La", 0.364, 0.5558, 0.6755], ["O", 0.2277, 0.2987, 0.6322], ["O", 0.6069, 0.6292, 0.6659], ["Ga", 0.9845, 0.3334, 0.6077], ["O", 0.7937, 0.6963, 0.389], ["La", 0.2724, 0.4078, 0.8229], ["Ga", 0.0717, 0.9049, 0.2194], ["O", 0.5946, 0.8167, 0.3309], ["O", 0.8732, 0.5698, 0.6394], ["O", 0.0586, 0.7279, 0.2272], ["La", 0.6663, 0.6912, 0.582], ["O", 0.1254, 0.2153, 0.4379], ["Ga", 0.3416, 0.7947, 0.4771], ["O", 0.9399, 0.5249, 0.4638], ["O", 0.2143, 0.2703, 0.3209], ["O", 0.5573, 0.6593, 0.4967], ["O", 0.0451, 0.9496, 0.3892], ["O", 0.2179, 0.6862, 0.8949], ["O", 0.7071, 0.9554, 0.7251], ["O", 0.2627, 0.5492, 0.2878], ["Ga", 0.3799, 0.5555, 0.5227], ["La", 0.7711, 0.6496, 0.7191], ["Ga", 0.7412, 0.0036, 0.335], ["O", 0.4136, 0.4168, 0.4191], ["O", 0.5134, 0.862, 0.8138], ["La", 0.4431, 0.7638, 0.8971], ["O", 0.9537, 0.5533, 0.7434], ["Ga", 0.8036, 0.3133, 0.3822], ["Ga", 0.7174, 0.5189, 0.3472], ["O", 0.801, 0.9871, 0.4096], ["Ga", 0.9987, 0.0248, 0.7777], ["O", 0.2461, 0.5981, 0.7886], ["O", 0.1302, 0.7811, 0.6768], ["O", 0.7767, 0.4341, 0.8308], ["O", 0.6899, 0.8112, 0.8769], ["Ga", 0.41, 0.0882, 0.5306], ["O", 0.2955, 0.1181, 0.5724], ["O", 0.983, 0.8639, 0.7522], ["Ga", 0.6775, 0.8623, 0.8001], ["O", 0.7779, 0.1036, 0.2682], ["Ga", 0.1936, 0.2163, 0.6944], ["O", 0.8352, 0.6534, 0.2957], ["Ga", 0.4062, 0.7233, 0.3166], ["O", 0.5974, 0.1635, 0.5549], ["Ga", 0.9369, 0.0936, 0.2495], ["Ga", 0.8435, 0.1392, 0.7126], ["O", 0.262, 0.6072, 0.4925], ["Ga", 0.9365, 0.569, 0.2711], ["O", 0.2317, 0.0702, 0.6987], ["Ga", 0.7031, 0.035, 0.4556], ["Ga", 0.3561, 0.7847, 0.7722], ["O", 0.4011, 0.9123, 0.5349], ["O", 0.0986, 0.9194, 0.2978], ["O", 0.8979, 0.9147, 0.6009], ["La", 0.6939, 0.3819, 0.4923], ["O", 0.4146, 0.1785, 0.4703], ["O", 0.0355, 0.3448, 0.8478], ["O", 0.2689, 0.9747, 0.222], ["O", 0.017, 0.1474, 0.7241], ["O", 0.0813, 0.7571, 0.552], ["O", 0.9583, 0.9727, 0.2082], ["O", 0.241, 0.8515, 0.4387], ["O", 0.6896, 0.3907, 0.4007], ["La", 0.6598, 0.2983, 0.6374], ["O", 0.6538, 0.3835, 0.7245], ["O", 0.9102, 0.69, 0.877], ["La", 0.436, 0.2057, 0.7644], ["O", 0.5727, 0.191, 0.2407], ["Ga", 0.9064, 0.0327, 0.5498], ["O", 0.3434, 0.1555, 0.3589], ["Ga", 0.0293, 0.5868, 0.6785], ["Ga", 0.1979, 0.8173, 0.2797], ["O", 0.2859, 0.9084, 0.7793], ["O", 0.5452, 0.4934, 0.3264], ["Ga", 0.1588, 0.8941, 0.7324], ["La", 0.1122, 0.9236, 0.6108], ["O", 0.8584, 0.0239, 0.8157], ["O", 0.7963, 0.6051, 0.5305], ["O", 0.9975, 0.2257, 0.5553], ["Ga", 0.1564, 0.0828, 0.3388], ["Ga", 0.7496, 0.2569, 0.2639], ["H", 0.4663, 0.4448, 0.2458], ["H", 0.9778, 0.3878, 0.2242], ["H", 0.5355, 0.0934, 0.2316], ["H", 0.3344, 0.0724, 0.2304], ["H", 0.7038, 0.2222, 0.8804], ["H", 0.1733, 0.0737, 0.8418], ["H", 0.7787, 0.8864, 0.8889], ["H", 0.9583, 0.7715, 0.8986]]}, "definitions": "The barrier for holes is the channel's valence edge less the insulator's, and that for electrons is the insulator's conduction edge less the channel's. By our own rule, the glass's valence edge passes over one filled level for every 20 anions, which in oxides usually puts it 0.2 to 0.7 eV under the highest, and with nitrogen can put it further. Its conduction edge passes over up to as many empty levels that are spread over fewer than ten atoms.", "run_times": ["r²SCAN and HSE06 on the channel in our DFT code, 2 runs (3 to 12 atoms): 22 to 28 s each on 16 vCPUs (AMD EPYC, Intel Xeon).", "melt, quench and vibrations of the glass with PET-MAD, 6 runs (110 atoms): 2,266 to 2,457 s each on 4 vCPUs (AMD EPYC).", "r²SCAN relaxation of the glass in our DFT code, 6 runs (110 atoms): 172 to 294 s each on 16 vCPUs (AMD EPYC, Intel Xeon).", "levels of the glass in our DFT code, once with HSE06 and twice with dielectric-dependent PBE0, 6 runs (110 atoms): 344 to 837 s each on 16 vCPUs (AMD EPYC, Intel Xeon).", "melt and quench of the film with PET-MAD, 16 runs (137 atoms): 1,818 to 2,913 s each on 4 vCPUs (AMD EPYC).", "relaxation of the sheet on the film with PET-MAD and D3, 16 runs (173 atoms): 175 to 677 s each on 4 vCPUs (AMD EPYC, Intel Xeon).", "r²SCAN+rVV10 relaxation of the stack in our DFT code, 16 runs (173 atoms): 71 to 348 s each on 16 vCPUs (AMD EPYC, Intel Xeon)."]}